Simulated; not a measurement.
{"formula": "K2Sn2S3", "space_group": "I2_13", "property": "Mössbauer parameters", "of": {"nucleus": "119Sn"}, "method": {"name": "r²SCAN+rVV10", "program": "dft", "known_error": "In our tests its isomer shifts missed 27 measured ones by 0.12 mm/s on average, and its splittings were typically a quarter off, and too large for tin(II)."}, "notes": ["The parameters are for atoms at rest. Velocities are for the γ ray of 23.87 keV. The splitting has the sign of eQVzz, for the excited level's tabulated quadrupole moment Q of −132 mb (Stone, IAEA, INDC(NDS)-0833, 2021).", "The isomer shift is against CaSnO₃ or SnO₂, from the density at the nucleus by a straight line that is fitted to the measured shifts of 27 sites. How well it ranks similar crystals hasn't been tested.", "Spin–orbit coupling is left out, which can move the gradients at and beside Sn. In our tests it moved some heavy elements' by next to nothing, and Bi's in Bi₂Se₃ by over half.", "The remaining notes are on the crystal's structure and ground state.", "The gap in r²SCAN+rVV10 is typically 20 to 30% too narrow, by our tests.", "With spin–orbit coupling a gap in r²SCAN+rVV10 is usually too narrow, so it needn't be nearer the real one than the gap without."], "values": {"sites": {"Sn": {"isomer_shift_mm_per_s": 3.0, "quadrupole_splitting_mm_per_s": 0.97, "Vzz_1e21_V_per_m2": -11.7, "asymmetry": 0, "Vzz_axis": "along ⟨111⟩"}}}, "structure": {"cell": {"a": 9.565}, "sites": [["K", "8a", 0.0366, 0.0366, 0.0366], ["Sn", "8a", 0.2628, 0.2628, 0.2628], ["S", "12b", 0.3142, 0, 0.25]], "relaxed_in": "r²SCAN+rVV10", "starting_structure": "a calculated one, made by putting other elements into a structure from the Materials Project or the Crystallography Open Database and relaxing it with the learned potential PET-OMat"}, "ground_state": {"method": "r²SCAN+rVV10", "program": "dft", "energy_above_hull_meV_per_atom": 46, "magnetic_order": "none"}, "notes_on_the_results": {"notes": ["By Löwdin's projections, Sn's valence shell holds 1.71 s and 1.89 p electrons, of which the p orbital along the axis of Vzz holds 0.79 electrons, and the two across it 0.55 each on average. These counts move charge from anions to cations, so they compare only between sites with like neighbours, and to about 0.03 electron. In our tests such counts followed large changes of a gradient, but not always those of about 10%. In a few test crystals an s electron was worth about +3.6 mm/s of shift, and a p electron −0.4."]}, "run_times": {"this_property": ["r²SCAN+rVV10 single point with electric field gradients (14 atoms, 5×5×5 k-mesh): 22 s on 4 vCPUs (Intel Xeon).", "r²SCAN+rVV10 single point (14 atoms, 5×5×5 k-mesh): 25 s on 4 vCPUs (Intel Xeon).", "Together these used 3.1 vCPU-minutes."]}}